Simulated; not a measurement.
{"material": "amorphous Ti₀.₇Si₀.₃O₂ on GaN", "family": "amorphous insulators on GaN and silicon carbide", "design": {"channel": "GaN", "host": "Ti", "guest": "Si", "share": 0.3, "nitrogen": 0}, "what": "one periodic stack of amorphous Ti₀.₇Si₀.₃O₂ and GaN(0001), with two interfaces", "formula": "Ga120Ti26H18N120O83Si11", "method": "Quenched from the melt with the learned potential PET-MAD, and partly relaxed in r²SCAN with the channel's inner planes held. The barriers use this stack's line-up, HSE06 edges for the channel, and dielectric-dependent PBE0 edges for the vibrating glass. The channel is two mirrored halves, whose backs are capped with hydrogen and face each other across a gap.", "check_against_measurements": {"summary": "Barriers for holes were compared with 18 photoemission values from three groups, mostly of simple oxides on GaN. A change of insulator within one group's values was 0.63 eV off, against 1.03 eV for predicting no change, but among the metal oxides alone it was hardly better than predicting no change. Barriers for electrons failed the same check (1.6 eV off, no better than no change), and oxynitrides, the interface's own dipole and the other properties are unchecked.", "properties": {"barrier for holes": {"bar": "missed, with an error in a change of 0.63 eV, where 0.5 was allowed and predicting no change gives 1.03", "least_change_taken_as_resolved": "0.65 eV"}}, "failed": {"barrier for electrons": "an error in a change of 1.63 eV, against a bar of 0.50 and 1.60 for predicting no change"}}, "known_limit": "Against 12 measured cases on GaN and SiC, ten of this method's conduction edges were within about 0.8 eV, as often high as low. MgO's was about 3 eV too low, and that of an oxide of Al and Ti 1.5 eV too high. So a change in the barrier for electrons between insulators was no better than predicting none.", "caveats": ["By our own rule, a cell is partly crystallised if its cations' strongest Bragg peak is over half a perfect crystal's. Glassy ones have 0.15 to 0.4 of it, and some lie between.", "The hybrid's gaps of these glasses can miss those of real films by about 2 eV either way. Silica's is 9.9 eV against a measured 8.9 (Afanas'ev and Stesmans, 2000), and MgO's barriers on GaN are 2.3 eV for holes and 0.1 for electrons, against a measured 1.2 and 2.8 (Supardan and colleagues, 2019)."], "against_photoemission": "This very pair wasn't compared. In the check's TiO₂ on GaN, the insulator's conduction edge over the channel's valence edge is 0.53 eV above one group's measured value, and the barrier for holes is 0.34 eV above one group's measured value. This design may miss by another amount.", "quench_ps": 14.1, "partly_crystallised": false, "strongest_bragg_peak_of_the_cations": 0.226, "barriers_ev": {"electrons": 0.695, "holes": 2.054}, "r2scan_gap_at_one_k_point_ev": 2.209, "largest_force_left_ev_angstrom": 0.09, "structure_from_learned_potential": {"lattice_angstrom": [[9.567, 5.524, 0.0], [-9.567, 5.524, 0.0], [0.0, 0.0, 46.666]], "sites_fractional": [["Ga", 0.0, 0.5023, 0.5996], ["Ga", 0.1648, 0.8319, 0.5999], ["Ga", 0.0012, 0.0035, 0.602], ["Ga", 0.165, 0.3332, 0.6031], ["Ga", 0.3323, 0.6673, 0.6021], ["Ga", 0.3302, 0.1632, 0.6007], ["Ga", 0.4987, 0.4959, 0.5985], ["Ga", 0.6666, 0.8292, 0.6017], ["Ga", 0.4936, 0.9976, 0.6022], ["Ga", 0.6663, 0.3295, 0.5997], ["Ga", 0.8316, 0.6649, 0.6001], ["Ga", 0.828, 0.164, 0.6014], ["N", 0.1686, 0.6674, 0.5866], ["N", 0.3301, 0.997, 0.5858], ["N", 0.1653, 0.1688, 0.5877], ["N", 0.3313, 0.4998, 0.5881], ["N", 0.5018, 0.8332, 0.5888], ["N", 0.4977, 0.3271, 0.5864], ["N", 0.6665, 0.6667, 0.5867], ["N", 0.8308, 0.9981, 0.588], ["N", 0.662, 0.1606, 0.5873], ["N", 0.8319, 0.4989, 0.5862], ["N", 0.9979, 0.8352, 0.5878], ["N", 0.9966, 0.3314, 0.5885], ["Ga", 0.1676, 0.6673, 0.5453], ["Ga", 0.3333, 0.9999, 0.5452], ["Ga", 0.1666, 0.1672, 0.546], ["Ga", 0.3323, 0.4999, 0.546], ["Ga", 0.5005, 0.8337, 0.5464], ["Ga", 0.4995, 0.3316, 0.5452], ["Ga", 0.6671, 0.6674, 0.5452], ["Ga", 0.8329, 0.9996, 0.5461], ["Ga", 0.6657, 0.1653, 0.5457], ["Ga", 0.8331, 0.4999, 0.545], ["Ga", 0.0001, 0.8342, 0.5458], ["Ga", 0.9997, 0.3327, 0.5461], ["N", 0.0, 0.5, 0.5319], ["N", 0.1667, 0.8333, 0.5319], ["N", 0.0, 0.0, 0.5319], ["N", 0.1667, 0.3333, 0.5319], ["N", 0.3333, 0.6667, 0.5319], ["N", 0.3333, 0.1667, 0.5319], ["N", 0.5, 0.5, 0.5319], ["N", 0.6667, 0.8333, 0.5319], ["N", 0.5, 0.0, 0.5319], ["N", 0.6667, 0.3333, 0.5319], ["N", 0.8333, 0.6667, 0.5319], ["N", 0.8333, 0.1667, 0.5319], ["Ga", 0.0, 0.5, 0.4899], ["Ga", 0.1667, 0.8333, 0.4899], ["Ga", 0.0, 0.0, 0.4899], ["Ga", 0.1667, 0.3333, 0.4899], ["Ga", 0.3333, 0.6667, 0.4899], ["Ga", 0.3333, 0.1667, 0.4899], ["Ga", 0.5, 0.5, 0.4899], ["Ga", 0.6667, 0.8333, 0.4899], ["Ga", 0.5, 0.0, 0.4899], ["Ga", 0.6667, 0.3333, 0.4899], ["Ga", 0.8333, 0.6667, 0.4899], ["Ga", 0.8333, 0.1667, 0.4899], ["N", 0.1667, 0.6667, 0.4762], ["N", 0.3333, 1.0, 0.4762], ["N", 0.1667, 0.1667, 0.4762], ["N", 0.3333, 0.5, 0.4762], ["N", 0.5, 0.8333, 0.4762], ["N", 0.5, 0.3333, 0.4762], ["N", 0.6667, 0.6667, 0.4762], ["N", 0.8333, 1.0, 0.4762], ["N", 0.6667, 0.1667, 0.4762], ["N", 0.8333, 0.5, 0.4762], ["N", 0.0, 0.8333, 0.4762], ["N", 1.0, 0.3333, 0.4762], ["Ga", 0.1667, 0.6667, 0.4343], ["Ga", 0.3333, 1.0, 0.4343], ["Ga", 0.1667, 0.1667, 0.4343], ["Ga", 0.3333, 0.5, 0.4343], ["Ga", 0.5, 0.8333, 0.4343], ["Ga", 0.5, 0.3333, 0.4343], ["Ga", 0.6667, 0.6667, 0.4343], ["Ga", 0.8333, 1.0, 0.4343], ["Ga", 0.6667, 0.1667, 0.4343], ["Ga", 0.8333, 0.5, 0.4343], ["Ga", 0.0, 0.8333, 0.4343], ["Ga", 1.0, 0.3333, 0.4343], ["N", 0.0, 0.5, 0.4206], ["N", 0.1667, 0.8333, 0.4206], ["N", 0.0, 0.0, 0.4206], ["N", 0.1667, 0.3333, 0.4206], ["N", 0.3333, 0.6667, 0.4206], ["N", 0.3333, 0.1667, 0.4206], ["N", 0.5, 0.5, 0.4206], ["N", 0.6667, 0.8333, 0.4206], ["N", 0.5, 0.0, 0.4206], ["N", 0.6667, 0.3333, 0.4206], ["N", 0.8333, 0.6667, 0.4206], ["N", 0.8333, 0.1667, 0.4206], ["Ga", 0.0, 0.5, 0.3786], ["Ga", 0.1667, 0.8333, 0.3786], ["Ga", 0.0, 0.0, 0.3786], ["Ga", 0.1667, 0.3333, 0.3786], ["Ga", 0.3333, 0.6667, 0.3786], ["Ga", 0.3333, 0.1667, 0.3786], ["Ga", 0.5, 0.5, 0.3786], ["Ga", 0.6667, 0.8333, 0.3786], ["Ga", 0.5, 0.0, 0.3786], ["Ga", 0.6667, 0.3333, 0.3786], ["Ga", 0.8333, 0.6667, 0.3786], ["Ga", 0.8333, 0.1667, 0.3786], ["N", 0.1667, 0.6667, 0.3649], ["N", 0.3333, 1.0, 0.3649], ["N", 0.1667, 0.1667, 0.3649], ["N", 0.3333, 0.5, 0.3649], ["N", 0.5, 0.8333, 0.3649], ["N", 0.5, 0.3333, 0.3649], ["N", 0.6667, 0.6667, 0.3649], ["N", 0.8333, 1.0, 0.3649], ["N", 0.6667, 0.1667, 0.3649], ["N", 0.8333, 0.5, 0.3649], ["N", 0.0, 0.8333, 0.3649], ["N", 1.0, 0.3333, 0.3649], ["H", 0.3333, 1.0, 0.343], ["H", 0.1667, 0.1667, 0.343], ["H", 0.3333, 0.5, 0.343], ["H", 0.5, 0.8333, 0.343], ["H", 0.6667, 0.6667, 0.343], ["H", 0.6667, 0.1667, 0.343], ["H", 0.8333, 0.5, 0.343], ["H", 0.0, 0.8333, 0.343], ["H", 1.0, 0.3333, 0.343], ["Ga", 0.9968, 0.496, 0.0033], ["Ga", 0.1784, 0.8304, 0.0007], ["Ga", 0.0001, 0.0032, 0.9988], ["Ga", 0.1655, 0.3375, 0.0017], ["Ga", 0.3299, 0.6723, 0.9965], ["Ga", 0.3222, 0.157, 0.9987], ["Ga", 0.5013, 0.4998, 0.0014], ["Ga", 0.6644, 0.8316, 0.0011], ["Ga", 0.4939, 0.0032, 0.9984], ["Ga", 0.6655, 0.3328, 0.0005], ["Ga", 0.8368, 0.6695, 0.9993], ["Ga", 0.8326, 0.1685, 0.0011], ["N", 0.1625, 0.6588, 0.0155], ["N", 0.3315, 0.0017, 0.0151], ["N", 0.1634, 0.1685, 0.0138], ["N", 0.3352, 0.5055, 0.0132], ["N", 0.4985, 0.8363, 0.0123], ["N", 0.4934, 0.3262, 0.0124], ["N", 0.6706, 0.6674, 0.0144], ["N", 0.8313, 0.9993, 0.0138], ["N", 0.6657, 0.1666, 0.0139], ["N", 0.8297, 0.5011, 0.0139], ["N", 0.008, 0.8373, 0.0117], ["N", 0.9973, 0.3311, 0.0158], ["Ga", 0.1671, 0.6659, 0.0563], ["Ga", 0.3336, 0.0006, 0.0559], ["Ga", 0.1664, 0.1666, 0.0554], ["Ga", 0.3335, 0.5017, 0.0551], ["Ga", 0.499, 0.8337, 0.0546], ["Ga", 0.4985, 0.3314, 0.055], ["Ga", 0.6677, 0.667, 0.0558], ["Ga", 0.8333, 0.0001, 0.0555], ["Ga", 0.6663, 0.1661, 0.0554], ["Ga", 0.8325, 0.5004, 0.0558], ["Ga", 0.0017, 0.8343, 0.0547], ["Ga", 0.9997, 0.3327, 0.0567], ["N", 0.0, 0.5, 0.0694], ["N", 0.1667, 0.8333, 0.0694], ["N", 0.0, 0.0, 0.0694], ["N", 0.1667, 0.3333, 0.0694], ["N", 0.3333, 0.6667, 0.0694], ["N", 0.3333, 0.1667, 0.0694], ["N", 0.5, 0.5, 0.0694], ["N", 0.6667, 0.8333, 0.0694], ["N", 0.5, 0.0, 0.0694], ["N", 0.6667, 0.3333, 0.0694], ["N", 0.8333, 0.6667, 0.0694], ["N", 0.8333, 0.1667, 0.0694], ["Ga", 0.0, 0.5, 0.1113], ["Ga", 0.1667, 0.8333, 0.1113], ["Ga", 0.0, 0.0, 0.1113], ["Ga", 0.1667, 0.3333, 0.1113], ["Ga", 0.3333, 0.6667, 0.1113], ["Ga", 0.3333, 0.1667, 0.1113], ["Ga", 0.5, 0.5, 0.1113], ["Ga", 0.6667, 0.8333, 0.1113], ["Ga", 0.5, 0.0, 0.1113], ["Ga", 0.6667, 0.3333, 0.1113], ["Ga", 0.8333, 0.6667, 0.1113], ["Ga", 0.8333, 0.1667, 0.1113], ["N", 0.1667, 0.6667, 0.125], ["N", 0.3333, 1.0, 0.125], ["N", 0.1667, 0.1667, 0.125], ["N", 0.3333, 0.5, 0.125], ["N", 0.5, 0.8333, 0.125], ["N", 0.5, 0.3333, 0.125], ["N", 0.6667, 0.6667, 0.125], ["N", 0.8333, 1.0, 0.125], ["N", 0.6667, 0.1667, 0.125], ["N", 0.8333, 0.5, 0.125], ["N", 0.0, 0.8333, 0.125], ["N", 1.0, 0.3333, 0.125], ["Ga", 0.1667, 0.6667, 0.167], ["Ga", 0.3333, 1.0, 0.167], ["Ga", 0.1667, 0.1667, 0.167], ["Ga", 0.3333, 0.5, 0.167], ["Ga", 0.5, 0.8333, 0.167], ["Ga", 0.5, 0.3333, 0.167], ["Ga", 0.6667, 0.6667, 0.167], ["Ga", 0.8333, 1.0, 0.167], ["Ga", 0.6667, 0.1667, 0.167], ["Ga", 0.8333, 0.5, 0.167], ["Ga", 0.0, 0.8333, 0.167], ["Ga", 1.0, 0.3333, 0.167], ["N", 0.0, 0.5, 0.1807], ["N", 0.1667, 0.8333, 0.1807], ["N", 0.0, 0.0, 0.1807], ["N", 0.1667, 0.3333, 0.1807], ["N", 0.3333, 0.6667, 0.1807], ["N", 0.3333, 0.1667, 0.1807], ["N", 0.5, 0.5, 0.1807], ["N", 0.6667, 0.8333, 0.1807], ["N", 0.5, 0.0, 0.1807], ["N", 0.6667, 0.3333, 0.1807], ["N", 0.8333, 0.6667, 0.1807], ["N", 0.8333, 0.1667, 0.1807], ["Ga", 0.0, 0.5, 0.2226], ["Ga", 0.1667, 0.8333, 0.2226], ["Ga", 0.0, 0.0, 0.2226], ["Ga", 0.1667, 0.3333, 0.2226], ["Ga", 0.3333, 0.6667, 0.2226], ["Ga", 0.3333, 0.1667, 0.2226], ["Ga", 0.5, 0.5, 0.2226], ["Ga", 0.6667, 0.8333, 0.2226], ["Ga", 0.5, 0.0, 0.2226], ["Ga", 0.6667, 0.3333, 0.2226], ["Ga", 0.8333, 0.6667, 0.2226], ["Ga", 0.8333, 0.1667, 0.2226], ["N", 0.1667, 0.6667, 0.2363], ["N", 0.3333, 1.0, 0.2363], ["N", 0.1667, 0.1667, 0.2363], ["N", 0.3333, 0.5, 0.2363], ["N", 0.5, 0.8333, 0.2363], ["N", 0.5, 0.3333, 0.2363], ["N", 0.6667, 0.6667, 0.2363], ["N", 0.8333, 1.0, 0.2363], ["N", 0.6667, 0.1667, 0.2363], ["N", 0.8333, 0.5, 0.2363], ["N", 0.0, 0.8333, 0.2363], ["N", 1.0, 0.3333, 0.2363], ["H", 0.3333, 1.0, 0.2582], ["H", 0.1667, 0.1667, 0.2582], ["H", 0.3333, 0.5, 0.2582], ["H", 0.5, 0.8333, 0.2582], ["H", 0.6667, 0.6667, 0.2582], ["H", 0.6667, 0.1667, 0.2582], ["H", 0.8333, 0.5, 0.2582], ["H", 0.0, 0.8333, 0.2582], ["H", 1.0, 0.3333, 0.2582], ["O", 0.8388, 0.6537, 0.6396], ["O", 0.6118, 0.9338, 0.8122], ["O", 0.3998, 0.1747, 0.7345], ["Ti", 0.8086, 0.3043, 0.6685], ["O", 0.8512, 0.205, 0.9615], ["O", 0.9522, 0.0125, 0.9603], ["Ti", 0.3625, 0.682, 0.6783], ["Ti", 0.4427, 0.9128, 0.8019], ["O", 0.675, 0.4176, 0.7303], ["Ti", 0.6456, 0.4634, 0.6595], ["O", 0.0227, 0.5441, 0.638], ["O", 0.239, 0.0955, 0.9619], ["Ti", 0.9567, 0.1557, 0.9382], ["Si", 0.6698, 0.7408, 0.6743], ["O", 0.1386, 0.3369, 0.963], ["O", 0.0052, 0.0229, 0.7321], ["O", 0.986, 0.3392, 0.9147], ["Ti", 0.7895, 0.9886, 0.8399], ["O", 0.6798, 0.2071, 0.6954], ["Ti", 0.5819, 0.0213, 0.8964], ["O", 0.9897, 0.3566, 0.6784], ["O", 0.5499, 0.6298, 0.8014], ["O", 0.1346, 0.2433, 0.6967], ["Si", 0.2847, 0.2177, 0.8109], ["O", 0.1999, 0.0174, 0.8942], ["Ti", 0.3147, 0.0524, 0.7611], ["O", 0.3354, 0.6191, 0.9548], ["O", 0.6541, 0.7098, 0.9139], ["O", 0.538, 0.49, 0.6357], ["O", 0.2957, 0.8115, 0.9722], ["O", 0.5417, 0.7504, 0.6882], ["Ti", 0.0281, 0.4139, 0.7615], ["O", 0.3113, 0.7667, 0.7094], ["Si", 0.0021, 0.1577, 0.7177], ["O", 0.9174, 0.4864, 0.7536], ["O", 0.6897, 0.346, 0.9598], ["O", 0.3529, 0.9149, 0.8344], ["O", 0.9931, 0.256, 0.7429], ["O", 0.8669, 0.0968, 0.6966], ["O", 0.3056, 0.9844, 0.686], ["O", 0.6978, 0.8287, 0.6432], ["O", 0.9185, 0.9738, 0.8637], ["O", 0.494, 0.0835, 0.9637], ["O", 0.7922, 0.8668, 0.8124], ["O", 0.8893, 0.4623, 0.8635], ["Ti", 0.2767, 0.7479, 0.9345], ["Ti", 0.5959, 0.494, 0.8044], ["Si", 0.8497, 0.5665, 0.8462], ["O", 0.8176, 0.8551, 0.6894], ["O", 0.8124, 0.0124, 0.9181], ["O", 0.4593, 0.0536, 0.7799], ["Ti", 0.0536, 0.4875, 0.8779], ["O", 0.4489, 0.9869, 0.6403], ["Si", 0.138, 0.3593, 0.6742], ["O", 0.4367, 0.8684, 0.9154], ["O", 0.4654, 0.8023, 0.7686], ["O", 0.9916, 0.4937, 0.9639], ["O", 0.3438, 0.687, 0.6412], ["O", 0.9008, 0.1607, 0.8262], ["O", 0.7255, 0.8302, 0.7524], ["O", 0.8318, 0.482, 0.6794], ["Ti", 0.646, 0.8075, 0.7887], ["Ti", 0.505, 0.6152, 0.9386], ["O", 0.3236, 0.1735, 0.8412], ["O", 0.0399, 0.3969, 0.7998], ["Ti", 0.2011, 0.4318, 0.9291], ["O", 0.4525, 0.2375, 0.9253], ["O", 0.2418, 0.7675, 0.7907], ["O", 0.6473, 0.8017, 0.9618], ["O", 0.1663, 0.8437, 0.6399], ["Si", 0.2198, 0.847, 0.7055], ["O", 0.2625, 0.5045, 0.6876], ["Ti", 0.995, 0.8772, 0.8756], ["O", 0.0896, 0.3749, 0.8561], ["Ti", 0.3111, 0.0297, 0.8611], ["O", 0.8042, 0.1455, 0.6418], ["O", 0.8834, 0.5401, 0.919], ["O", 0.6882, 0.4857, 0.8359], ["O", 0.3065, 0.1243, 0.6388], ["O", 0.5107, 0.3184, 0.6809], ["O", 0.8617, 0.7028, 0.9599], ["Si", 0.052, 0.3008, 0.8248], ["O", 0.7278, 0.5375, 0.7785], ["O", 0.2192, 0.0884, 0.7882], ["O", 0.1249, 0.884, 0.8474], ["O", 0.1185, 0.7661, 0.9322], ["O", 0.9636, 0.6348, 0.8198], ["Ti", 0.7894, 0.8508, 0.9345], ["O", 0.5274, 0.5075, 0.9626], ["Ti", 0.5598, 0.2622, 0.7111], ["Ti", 0.8459, 0.0178, 0.6608], ["O", 0.4755, 0.0763, 0.8778], ["O", 0.168, 0.3404, 0.6417], ["O", 0.2236, 0.8789, 0.7403], ["O", 0.2029, 0.553, 0.7517], ["O", 0.9354, 0.8215, 0.9144], ["Ti", 0.9723, 0.6388, 0.6606], ["O", 0.0696, 0.7426, 0.6932], ["O", 0.6968, 0.3336, 0.6386], ["O", 0.1424, 0.2218, 0.9187], ["O", 0.6699, 0.1908, 0.9187], ["O", 0.8756, 0.6946, 0.7363], ["Ti", 0.2601, 0.1479, 0.9257], ["O", 0.1861, 0.5805, 0.9098], ["O", 0.4314, 0.3359, 0.7974], ["O", 0.3687, 0.4757, 0.9154], ["O", 0.9846, 0.0306, 0.6411], ["O", 0.6592, 0.5992, 0.6844], ["O", 0.1757, 0.2713, 0.8156], ["Si", 0.8026, 0.5358, 0.7487], ["Ti", 0.1487, 0.7474, 0.8276], ["Ti", 0.8694, 0.3842, 0.9386], ["O", 0.8745, 0.6983, 0.8655], ["Si", 0.5673, 0.2102, 0.9416], ["O", 0.1613, 0.6468, 0.8558], ["Ti", 0.8569, 0.8453, 0.7287], ["Si", 0.9503, 0.6979, 0.9322], ["O", 0.6702, 0.9873, 0.8682], ["Ti", 0.2953, 0.737, 0.7536], ["Si", 0.3097, 0.9897, 0.6506]]}, "structure_after_r2scan": {"lattice_angstrom": [[9.567, 5.524, 0.0], [-9.567, 5.524, 0.0], [0.0, 0.0, 46.666]], "sites_fractional": [["Ga", 0.0017, 0.5038, 0.5999], ["Ga", 0.1676, 0.8335, 0.5998], ["Ga", 0.0032, 0.0046, 0.6021], ["Ga", 0.1675, 0.3344, 0.6031], ["Ga", 0.3346, 0.668, 0.6019], ["Ga", 0.3322, 0.1639, 0.601], ["Ga", 0.5007, 0.4969, 0.5987], ["Ga", 0.6689, 0.8312, 0.6019], ["Ga", 0.4964, 0.9986, 0.6018], ["Ga", 0.6691, 0.332, 0.6002], ["Ga", 0.8337, 0.6664, 0.5998], ["Ga", 0.8317, 0.1672, 0.6014], ["N", 0.1702, 0.6683, 0.5868], ["N", 0.3325, 0.9983, 0.5859], ["N", 0.1676, 0.1697, 0.5879], ["N", 0.3335, 0.5005, 0.5881], ["N", 0.5039, 0.834, 0.5887], ["N", 0.5001, 0.3283, 0.5868], ["N", 0.6683, 0.6683, 0.5869], ["N", 0.833, 0.0, 0.5882], ["N", 0.6649, 0.1632, 0.5876], ["N", 0.8342, 0.501, 0.5862], ["N", 0.0005, 0.8366, 0.5879], ["N", 0.0001, 0.334, 0.5885], ["Ga", 0.1676, 0.6672, 0.5454], ["Ga", 0.3335, 0.0001, 0.5451], ["Ga", 0.167, 0.1673, 0.5461], ["Ga", 0.3326, 0.4999, 0.546], ["Ga", 0.5007, 0.8337, 0.5463], ["Ga", 0.4998, 0.3317, 0.5454], ["Ga", 0.6673, 0.6676, 0.5453], ["Ga", 0.8332, 0.9999, 0.5461], ["Ga", 0.6661, 0.1658, 0.5458], ["Ga", 0.8334, 0.5001, 0.545], ["Ga", 0.0004, 0.8344, 0.5458], ["Ga", 0.0003, 0.3332, 0.5462], ["N", 0.0, 0.5, 0.5319], ["N", 0.1667, 0.8333, 0.5319], ["N", 0.0, 0.0, 0.5319], ["N", 0.1667, 0.3333, 0.5319], ["N", 0.3333, 0.6667, 0.5319], ["N", 0.3333, 0.1667, 0.5319], ["N", 0.5, 0.5, 0.5319], ["N", 0.6667, 0.8333, 0.5319], ["N", 0.5, 0.0, 0.5319], ["N", 0.6667, 0.3333, 0.5319], ["N", 0.8333, 0.6667, 0.5319], ["N", 0.8333, 0.1667, 0.5319], ["Ga", 0.0, 0.5, 0.4899], ["Ga", 0.1667, 0.8333, 0.4899], ["Ga", 0.0, 0.0, 0.4899], ["Ga", 0.1667, 0.3333, 0.4899], ["Ga", 0.3333, 0.6667, 0.4899], ["Ga", 0.3333, 0.1667, 0.4899], ["Ga", 0.5, 0.5, 0.4899], ["Ga", 0.6667, 0.8333, 0.4899], ["Ga", 0.5, 0.0, 0.4899], ["Ga", 0.6667, 0.3333, 0.4899], ["Ga", 0.8333, 0.6667, 0.4899], ["Ga", 0.8333, 0.1667, 0.4899], ["N", 0.1667, 0.6667, 0.4762], ["N", 0.3333, 1.0, 0.4762], ["N", 0.1667, 0.1667, 0.4762], ["N", 0.3333, 0.5, 0.4762], ["N", 0.5, 0.8333, 0.4762], ["N", 0.5, 0.3333, 0.4762], ["N", 0.6667, 0.6667, 0.4762], ["N", 0.8333, 1.0, 0.4762], ["N", 0.6667, 0.1667, 0.4762], ["N", 0.8333, 0.5, 0.4762], ["N", 0.0, 0.8333, 0.4762], ["N", 1.0, 0.3333, 0.4762], ["Ga", 0.1667, 0.6667, 0.4343], ["Ga", 0.3333, 1.0, 0.4343], ["Ga", 0.1667, 0.1667, 0.4343], ["Ga", 0.3333, 0.5, 0.4343], ["Ga", 0.5, 0.8333, 0.4343], ["Ga", 0.5, 0.3333, 0.4343], ["Ga", 0.6667, 0.6667, 0.4343], ["Ga", 0.8333, 1.0, 0.4343], ["Ga", 0.6667, 0.1667, 0.4343], ["Ga", 0.8333, 0.5, 0.4343], ["Ga", 0.0, 0.8333, 0.4343], ["Ga", 1.0, 0.3333, 0.4343], ["N", 0.0, 0.5, 0.4206], ["N", 0.1667, 0.8333, 0.4206], ["N", 0.0, 0.0, 0.4206], ["N", 0.1667, 0.3333, 0.4206], ["N", 0.3333, 0.6667, 0.4206], ["N", 0.3333, 0.1667, 0.4206], ["N", 0.5, 0.5, 0.4206], ["N", 0.6667, 0.8333, 0.4206], ["N", 0.5, 0.0, 0.4206], ["N", 0.6667, 0.3333, 0.4206], ["N", 0.8333, 0.6667, 0.4206], ["N", 0.8333, 0.1667, 0.4206], ["Ga", 0.0, 0.5, 0.3786], ["Ga", 0.1667, 0.8333, 0.3786], ["Ga", 0.0, 0.0, 0.3786], ["Ga", 0.1667, 0.3333, 0.3786], ["Ga", 0.3333, 0.6667, 0.3786], ["Ga", 0.3333, 0.1667, 0.3786], ["Ga", 0.5, 0.5, 0.3786], ["Ga", 0.6667, 0.8333, 0.3786], ["Ga", 0.5, 0.0, 0.3786], ["Ga", 0.6667, 0.3333, 0.3786], ["Ga", 0.8333, 0.6667, 0.3786], ["Ga", 0.8333, 0.1667, 0.3786], ["N", 0.1667, 0.6667, 0.3649], ["N", 0.3333, 1.0, 0.3649], ["N", 0.1667, 0.1667, 0.3649], ["N", 0.3333, 0.5, 0.3649], ["N", 0.5, 0.8333, 0.3649], ["N", 0.5, 0.3333, 0.3649], ["N", 0.6667, 0.6667, 0.3649], ["N", 0.8333, 1.0, 0.3649], ["N", 0.6667, 0.1667, 0.3649], ["N", 0.8333, 0.5, 0.3649], ["N", 0.0, 0.8333, 0.3649], ["N", 1.0, 0.3333, 0.3649], ["H", 0.3333, 1.0, 0.343], ["H", 0.1667, 0.1667, 0.343], ["H", 0.3333, 0.5, 0.343], ["H", 0.5, 0.8333, 0.343], ["H", 0.6667, 0.6667, 0.343], ["H", 0.6667, 0.1667, 0.343], ["H", 0.8333, 0.5, 0.343], ["H", 0.0, 0.8333, 0.343], ["H", 1.0, 0.3333, 0.343], ["Ga", 0.9976, 0.4964, 0.0034], ["Ga", 0.1788, 0.8302, 0.0009], ["Ga", 0.0004, 0.0029, 0.9989], ["Ga", 0.1663, 0.3376, 0.0016], ["Ga", 0.3304, 0.6726, 0.9966], ["Ga", 0.3227, 0.1571, 0.9987], ["Ga", 0.5021, 0.5003, 0.0014], ["Ga", 0.6649, 0.8317, 0.0011], ["Ga", 0.4952, 0.0041, 0.9985], ["Ga", 0.6662, 0.333, 0.0003], ["Ga", 0.8376, 0.6697, 0.9993], ["Ga", 0.8336, 0.1689, 0.001], ["N", 0.1632, 0.6589, 0.0156], ["N", 0.3324, 0.0017, 0.015], ["N", 0.164, 0.1684, 0.0137], ["N", 0.3361, 0.5057, 0.0131], ["N", 0.4991, 0.8366, 0.0123], ["N", 0.4944, 0.3266, 0.0122], ["N", 0.6714, 0.6676, 0.0143], ["N", 0.8319, 0.9997, 0.0136], ["N", 0.6669, 0.1674, 0.0139], ["N", 0.8302, 0.501, 0.0138], ["N", 0.0084, 0.8374, 0.0118], ["N", 0.9984, 0.3315, 0.0157], ["Ga", 0.1671, 0.6659, 0.0564], ["Ga", 0.3336, 0.0007, 0.0559], ["Ga", 0.1664, 0.1667, 0.0554], ["Ga", 0.3336, 0.5017, 0.0551], ["Ga", 0.499, 0.8337, 0.0547], ["Ga", 0.4986, 0.3315, 0.055], ["Ga", 0.6678, 0.667, 0.0558], ["Ga", 0.8333, 0.0002, 0.0555], ["Ga", 0.6665, 0.1663, 0.0554], ["Ga", 0.8325, 0.5004, 0.0557], ["Ga", 0.0018, 0.8344, 0.0547], ["Ga", 0.9998, 0.3328, 0.0566], ["N", 0.0, 0.5, 0.0694], ["N", 0.1667, 0.8333, 0.0694], ["N", 0.0, 0.0, 0.0694], ["N", 0.1667, 0.3333, 0.0694], ["N", 0.3333, 0.6667, 0.0694], ["N", 0.3333, 0.1667, 0.0694], ["N", 0.5, 0.5, 0.0694], ["N", 0.6667, 0.8333, 0.0694], ["N", 0.5, 0.0, 0.0694], ["N", 0.6667, 0.3333, 0.0694], ["N", 0.8333, 0.6667, 0.0694], ["N", 0.8333, 0.1667, 0.0694], ["Ga", 0.0, 0.5, 0.1113], ["Ga", 0.1667, 0.8333, 0.1113], ["Ga", 0.0, 0.0, 0.1113], ["Ga", 0.1667, 0.3333, 0.1113], ["Ga", 0.3333, 0.6667, 0.1113], ["Ga", 0.3333, 0.1667, 0.1113], ["Ga", 0.5, 0.5, 0.1113], ["Ga", 0.6667, 0.8333, 0.1113], ["Ga", 0.5, 0.0, 0.1113], ["Ga", 0.6667, 0.3333, 0.1113], ["Ga", 0.8333, 0.6667, 0.1113], ["Ga", 0.8333, 0.1667, 0.1113], ["N", 0.1667, 0.6667, 0.125], ["N", 0.3333, 1.0, 0.125], ["N", 0.1667, 0.1667, 0.125], ["N", 0.3333, 0.5, 0.125], ["N", 0.5, 0.8333, 0.125], ["N", 0.5, 0.3333, 0.125], ["N", 0.6667, 0.6667, 0.125], ["N", 0.8333, 1.0, 0.125], ["N", 0.6667, 0.1667, 0.125], ["N", 0.8333, 0.5, 0.125], ["N", 0.0, 0.8333, 0.125], ["N", 1.0, 0.3333, 0.125], ["Ga", 0.1667, 0.6667, 0.167], ["Ga", 0.3333, 1.0, 0.167], ["Ga", 0.1667, 0.1667, 0.167], ["Ga", 0.3333, 0.5, 0.167], ["Ga", 0.5, 0.8333, 0.167], ["Ga", 0.5, 0.3333, 0.167], ["Ga", 0.6667, 0.6667, 0.167], ["Ga", 0.8333, 1.0, 0.167], ["Ga", 0.6667, 0.1667, 0.167], ["Ga", 0.8333, 0.5, 0.167], ["Ga", 0.0, 0.8333, 0.167], ["Ga", 1.0, 0.3333, 0.167], ["N", 0.0, 0.5, 0.1807], ["N", 0.1667, 0.8333, 0.1807], ["N", 0.0, 0.0, 0.1807], ["N", 0.1667, 0.3333, 0.1807], ["N", 0.3333, 0.6667, 0.1807], ["N", 0.3333, 0.1667, 0.1807], ["N", 0.5, 0.5, 0.1807], ["N", 0.6667, 0.8333, 0.1807], ["N", 0.5, 0.0, 0.1807], ["N", 0.6667, 0.3333, 0.1807], ["N", 0.8333, 0.6667, 0.1807], ["N", 0.8333, 0.1667, 0.1807], ["Ga", 0.0, 0.5, 0.2226], ["Ga", 0.1667, 0.8333, 0.2226], ["Ga", 0.0, 0.0, 0.2226], ["Ga", 0.1667, 0.3333, 0.2226], ["Ga", 0.3333, 0.6667, 0.2226], ["Ga", 0.3333, 0.1667, 0.2226], ["Ga", 0.5, 0.5, 0.2226], ["Ga", 0.6667, 0.8333, 0.2226], ["Ga", 0.5, 0.0, 0.2226], ["Ga", 0.6667, 0.3333, 0.2226], ["Ga", 0.8333, 0.6667, 0.2226], ["Ga", 0.8333, 0.1667, 0.2226], ["N", 0.1667, 0.6667, 0.2363], ["N", 0.3333, 1.0, 0.2363], ["N", 0.1667, 0.1667, 0.2363], ["N", 0.3333, 0.5, 0.2363], ["N", 0.5, 0.8333, 0.2363], ["N", 0.5, 0.3333, 0.2363], ["N", 0.6667, 0.6667, 0.2363], ["N", 0.8333, 1.0, 0.2363], ["N", 0.6667, 0.1667, 0.2363], ["N", 0.8333, 0.5, 0.2363], ["N", 0.0, 0.8333, 0.2363], ["N", 1.0, 0.3333, 0.2363], ["H", 0.3333, 1.0, 0.2582], ["H", 0.1667, 0.1667, 0.2582], ["H", 0.3333, 0.5, 0.2582], ["H", 0.5, 0.8333, 0.2582], ["H", 0.6667, 0.6667, 0.2582], ["H", 0.6667, 0.1667, 0.2582], ["H", 0.8333, 0.5, 0.2582], ["H", 0.0, 0.8333, 0.2582], ["H", 1.0, 0.3333, 0.2582], ["O", 0.8417, 0.6609, 0.6396], ["O", 0.6133, 0.9294, 0.8117], ["O", 0.4216, 0.1765, 0.7347], ["Ti", 0.8332, 0.3281, 0.6677], ["O", 0.8537, 0.2053, 0.9615], ["O", 0.9556, 0.0127, 0.9603], ["Ti", 0.3642, 0.6816, 0.6781], ["Ti", 0.4419, 0.9059, 0.8017], ["O", 0.6921, 0.4247, 0.7301], ["Ti", 0.6503, 0.4704, 0.6597], ["O", 0.0134, 0.5376, 0.6387], ["O", 0.2436, 0.098, 0.9615], ["Ti", 0.9598, 0.1558, 0.9381], ["Si", 0.6711, 0.7492, 0.6749], ["O", 0.1407, 0.3363, 0.9628], ["O", 0.0161, 0.0234, 0.7316], ["O", 0.9853, 0.3368, 0.9148], ["Ti", 0.7892, 0.9855, 0.8396], ["O", 0.7023, 0.2219, 0.6939], ["Ti", 0.5823, 0.0147, 0.8965], ["O", 0.0102, 0.3713, 0.6801], ["O", 0.5601, 0.6361, 0.8002], ["O", 0.147, 0.2453, 0.6971], ["Si", 0.2873, 0.2165, 0.8108], ["O", 0.1999, 0.0156, 0.8933], ["Ti", 0.3252, 0.0559, 0.7608], ["O", 0.3383, 0.6195, 0.9549], ["O", 0.6561, 0.711, 0.9137], ["O", 0.5388, 0.4911, 0.6361], ["O", 0.292, 0.8087, 0.9719], ["O", 0.5448, 0.7636, 0.6885], ["Ti", 0.0381, 0.4119, 0.7623], ["O", 0.2917, 0.7486, 0.7088], ["Si", 0.013, 0.1591, 0.7178], ["O", 0.9322, 0.4913, 0.7546], ["O", 0.6905, 0.3423, 0.9595], ["O", 0.3528, 0.9058, 0.8346], ["O", 0.0031, 0.2544, 0.7436], ["O", 0.8797, 0.104, 0.6964], ["O", 0.3157, 0.9823, 0.6861], ["O", 0.6997, 0.8357, 0.6435], ["O", 0.9187, 0.9702, 0.8633], ["O", 0.4948, 0.0802, 0.9632], ["O", 0.803, 0.8743, 0.811], ["O", 0.8868, 0.456, 0.8637], ["Ti", 0.2775, 0.7454, 0.9345], ["Ti", 0.5996, 0.4962, 0.8046], ["Si", 0.8491, 0.5629, 0.8468], ["O", 0.8199, 0.8601, 0.6899], ["O", 0.8153, 0.0128, 0.9181], ["O", 0.4614, 0.0527, 0.782], ["Ti", 0.052, 0.4843, 0.8783], ["O", 0.4551, 0.9872, 0.6401], ["Si", 0.1522, 0.3622, 0.6746], ["O", 0.4415, 0.8626, 0.916], ["O", 0.4667, 0.8037, 0.767], ["O", 0.9939, 0.4951, 0.9639], ["O", 0.3416, 0.6823, 0.6411], ["O", 0.8977, 0.1617, 0.8276], ["O", 0.7345, 0.8388, 0.7511], ["O", 0.8424, 0.4977, 0.6804], ["Ti", 0.6558, 0.8131, 0.7875], ["Ti", 0.5072, 0.6161, 0.9385], ["O", 0.3321, 0.1684, 0.84], ["O", 0.0484, 0.3958, 0.8007], ["Ti", 0.2046, 0.4304, 0.9288], ["O", 0.4548, 0.236, 0.9248], ["O", 0.2418, 0.7611, 0.7905], ["O", 0.6498, 0.8021, 0.9618], ["O", 0.1719, 0.8425, 0.64], ["Si", 0.2191, 0.8476, 0.7055], ["O", 0.2864, 0.5039, 0.687], ["Ti", 0.9982, 0.8769, 0.8755], ["O", 0.0918, 0.3726, 0.8572], ["Ti", 0.3118, 0.0234, 0.8604], ["O", 0.8211, 0.1604, 0.6418], ["O", 0.8838, 0.5389, 0.9189], ["O", 0.6866, 0.4888, 0.8371], ["O", 0.3121, 0.1238, 0.6391], ["O", 0.5219, 0.3227, 0.6815], ["O", 0.8648, 0.7021, 0.9599], ["Si", 0.0529, 0.2968, 0.826], ["O", 0.7331, 0.5277, 0.7796], ["O", 0.2256, 0.0931, 0.7868], ["O", 0.1254, 0.8815, 0.8467], ["O", 0.1199, 0.7647, 0.931], ["O", 0.9618, 0.63, 0.8202], ["Ti", 0.7912, 0.8505, 0.9345], ["O", 0.5291, 0.5079, 0.9625], ["Ti", 0.5798, 0.2691, 0.7107], ["Ti", 0.8527, 0.026, 0.6605], ["O", 0.4731, 0.0673, 0.8784], ["O", 0.1709, 0.3371, 0.6418], ["O", 0.2318, 0.8822, 0.7404], ["O", 0.2143, 0.5465, 0.7527], ["O", 0.9372, 0.822, 0.9145], ["Ti", 0.9766, 0.6502, 0.6602], ["O", 0.0648, 0.7604, 0.6934], ["O", 0.7066, 0.3464, 0.639], ["O", 0.1452, 0.2213, 0.9184], ["O", 0.67, 0.1858, 0.9183], ["O", 0.8853, 0.6986, 0.7391], ["Ti", 0.2623, 0.1465, 0.9251], ["O", 0.1871, 0.578, 0.9101], ["O", 0.4305, 0.3432, 0.7979], ["O", 0.3725, 0.4768, 0.9151], ["O", 0.988, 0.0284, 0.6413], ["O", 0.6582, 0.6056, 0.6844], ["O", 0.1712, 0.2582, 0.818], ["Si", 0.8148, 0.5381, 0.7501], ["Ti", 0.1473, 0.742, 0.8275], ["Ti", 0.8717, 0.3839, 0.9387], ["O", 0.8802, 0.6958, 0.8665], ["Si", 0.5683, 0.2067, 0.9412], ["O", 0.1581, 0.6431, 0.8561], ["Ti", 0.8663, 0.8467, 0.7284], ["Si", 0.9516, 0.6973, 0.9319], ["O", 0.6665, 0.9755, 0.8682], ["Ti", 0.2945, 0.7308, 0.7534], ["Si", 0.3164, 0.9894, 0.6507]]}, "definitions": "The barrier for holes is the channel's valence edge less the insulator's, and that for electrons is the insulator's conduction edge less the channel's. By our own rule, the glass's valence edge passes over one filled level for every 20 anions, which in oxides usually puts it 0.2 to 0.7 eV under the highest, and with nitrogen can put it further. Its conduction edge passes over up to as many empty levels that are spread over fewer than ten atoms.", "run_times": ["r²SCAN and HSE06 on the channel's crystal (4 atoms): 11 s on 16 vCPUs (Intel Xeon).", "melt, quench and vibrations of the glass with PET-MAD, 6 runs (108 atoms): 1,566 to 6,342 s each on 4 vCPUs (AMD EPYC, Intel Xeon).", "r²SCAN relaxation of the glass in the DFT code, 6 runs (108 atoms): 240 to 844 s each on 16 vCPUs (AMD EPYC, Intel Xeon).", "levels of the glass in the DFT code, once with HSE06 and twice with dielectric-dependent PBE0, 6 runs (108 atoms): 323 to 597 s each on 16 vCPUs (AMD EPYC, Intel Xeon).", "melt and quench of the insulator on the channel with PET-MAD, 10 runs (288 atoms): 928 to 2,780 s each on 16 vCPUs (AMD EPYC, Intel Xeon).", "r²SCAN relaxation of the stack in the DFT code, 10 runs (378 atoms): 370 to 605 s each on 16 vCPUs (AMD EPYC, Intel Xeon)."]}